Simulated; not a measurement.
{"formula": "Li8As2Se", "space_group": "Immm", "property": "spin–orbit splittings at the band edges", "method": {"name": "r²SCAN with spin–orbit coupling", "program": "dft", "known_error": "In our tests on 11 semiconductors with no atom heavier than tellurium, r²SCAN's split-off energies were typically 5% under the measured ones (in Carrier and Wei, arXiv:cond-mat/0403409), while its gaps are usually too narrow, and its spin splittings have had only one test against measurement (Sakano et al., arXiv:1205.3005)."}, "notes": ["The bands, and so the gap, were made self-consistent with spin–orbit coupling, with no atom moved.", "The crystal has an inversion, which with time reversal keeps every level twofold, so no band's spins are split.", "Coordinates of k are in the reciprocal axes of the conventional cell.", "The remaining notes are on the crystal's structure and ground state.", "The gap in r²SCAN is typically 20 to 30% too narrow, by our tests."], "values": {"r²SCAN_gap_without_the_coupling_eV": 1.66, "r²SCAN_gap_with_the_coupling_eV": 1.66, "valence_top_at": "zone-boundary point k = (0, 0, 1)", "conduction_bottom_at": "zone-boundary point k = (0, 0, 1)", "valence_spin_splitting_meV": 0, "valence_spin_splitting_coefficient_α_eV_Å": 0, "conduction_spin_splitting_meV": 0, "conduction_spin_splitting_coefficient_α_eV_Å": 0}, "structure": {"cell": {"a": 4.317, "b": 6.021, "c": 13.064}, "sites": [["Li", "4g", 0, 0.278, 0], ["Li", "4i", 0, 0, 0.1871], ["Li", "8l", 0, 0.2357, 0.3463], ["As", "4j", 0.5, 0, 0.324], ["Se", "2b", 0, 0.5, 0.5]], "relaxed_in": "r²SCAN", "starting_structure": "a calculated one from the Alexandria database"}, "ground_state": {"method": "r²SCAN", "program": "dft", "energy_above_hull_meV_per_atom": 38, "magnetic_order": "none"}, "notes_on_the_results": {"notes": ["Without the coupling, neither edge is a threefold level that lies clear of the other bands, so no split-off energy is given."]}, "run_times": {"this_property": ["r²SCAN+SOC single point with band energies (11 atoms, 72 k-points, with a search for the band edges over many further k-points): 6 s on 16 vCPUs (Intel Xeon)."]}}